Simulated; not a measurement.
{"formula": "SrNb2O6", "space_group": "Pbam", "property": "Seebeck coefficient against doping and temperature", "of": {"carriers": "holes"}, "method": {"name": "Boltzmann equation at a constant relaxation time, on r²SCAN's bands with spin–orbit coupling", "program": "The DFT code and BoltzTraP2 26.3.1", "known_error": "In our only tests with gaps over 1 eV in r²SCAN, on three oxides and TiCoSb, whose gaps reach 2.2 eV, it fell short of all 14 measured coefficients, typically by a third. Our checks add no k-points between the lines that a note describes, so a value can occasionally be off by several times what they show, above all where many bands cross near an edge, as in a supercell."}, "notes": ["Each mass is that of one parabolic band with as many holes and the same conductivity or Seebeck coefficient.", "The values without an axis are for grains of all orientations side by side.", "While one sign of carrier conducts, the coefficient depends on how the relaxation time changes with energy, and not on its length. The second set of values has scattering in proportion to the density of states, which in doped crystals missed measurements by more, nearly always falling short, and sometimes had the wrong sign.", "Doping only moves the Fermi level in the static crystal's bands, which is crude at 10²¹ per cm³. Phonon drag and polarons are left out, and whether the crystal can be so doped or so heated isn't calculated.", "The remaining notes are on the crystal's structure and ground state.", "In a wide-gap oxide of Ti, V, Nb, Ta, Mo or W, the gap in r²SCAN is typically 0 to 15% below the measured edge of absorption, by our tests."], "caution": "Some of these results are doubtful; see the notes after them.", "structure": {"cell": {"a": 5.862, "b": 10.669, "c": 3.847}, "sites": [["Sr", "2a", 0, 0, 0], ["Nb", "4h", 0.0452, 0.3519, 0.5], ["O", "4g", 0.1023, 0.3606, 0], ["O", "4h", 0.1031, 0.8024, 0.5], ["O", "4h", 0.2102, 0.54, 0.5]], "relaxed_in": "r²SCAN", "starting_structure": "a guess, made by putting other elements into another crystal's structure, and relaxing or resizing it with learned potentials"}, "values": {"net_doping_per_cm3": [1e+18, 1e+19, 1e+20, 1e+21], "seebeck_coefficient_microvolt_per_K": {"300 K": [677, 480, 289, 121], "600 K": [772, 574, 377, 188], "900 K": [817, 618, 420, 226]}, "seebeck_coefficient_with_scattering_by_density_of_states_microvolt_per_K": {"300 K": [569, 372, 190, 83], "600 K": [709, 511, 318, 153], "900 K": [774, 575, 379, 194]}, "seebeck_coefficient_by_axis_microvolt_per_K": {"a": {"300 K": [621, 424, 234, 69], "600 K": [707, 509, 312, 123], "900 K": [759, 561, 364, 174]}, "b": {"300 K": [676, 478, 285, null], "600 K": [762, 564, 366, null], "900 K": [null, null, null, null]}, "c": {"300 K": [691, 493, 302, 134], "600 K": [784, 586, 388, 196], "900 K": [825, 626, 428, 232]}}, "conductivity_over_relaxation_time_1e18_per_ohm_m_s": {"300 K": [0.012, 0.12, 1.2, 10], "600 K": [0.01, 0.1, 0.99, 9.3], "900 K": [0.0091, 0.091, 0.9, 8.7]}, "conductivity_over_relaxation_time_by_axis_1e18_per_ohm_m_s": {"a": {"300 K": [0.0053, 0.052, 0.47, 2.8], "600 K": [0.0027, 0.027, 0.26, 1.9], "900 K": [0.0018, 0.018, 0.18, 1.5]}, "b": {"300 K": [0.0084, 0.084, 0.83, 7.1], "600 K": [0.0066, 0.066, 0.65, null], "900 K": [null, null, null, null]}, "c": {"300 K": [0.022, 0.22, 2.2, 21], "600 K": [0.021, 0.21, 2.1, 20], "900 K": [0.02, 0.2, 2.0, 19]}}, "fermi_level_below_the_valence_band_top_eV": {"300 K": [-0.13, -0.07, -0.01, 0.08], "600 K": [-0.33, -0.21, -0.09, 0.05], "900 K": [-0.55, -0.37, -0.19, 0.01]}, "conductivity_mass_in_electron_masses": {"300 K": [2.3, 2.4, 2.4, 2.7], "600 K": [2.8, 2.8, 2.8, 3.0], "900 K": [3.1, 3.1, 3.1, 3.2]}, "seebeck_mass_in_electron_masses": {"300 K": [4.1, 4.2, 4.3, 4.6], "600 K": [4.3, 4.3, 4.3, 4.3], "900 K": [4.1, 4.1, 4.1, 4.0]}, "highest_power_factor_over_relaxation_time_1e10_W_per_m_K2_s": {"300 K": 16, "600 K": 33, "900 K": 44}, "doping_at_that_power_factor_per_cm3": {"300 K": 7e+20, "600 K": 1e+21, "900 K": 1e+21}, "seebeck_coefficient_at_that_power_factor_microvolt_per_K": {"300 K": 150, "600 K": 188, "900 K": 226}, "gap_of_these_bands_eV": 3.12}, "ground_state": {"method": "r²SCAN", "program": "dft", "energy_above_hull_meV_per_atom": 22, "magnetic_order": "none"}, "notes_on_the_results": {"notes": ["The bands have a gap of 3.12 eV, against a gap of 3.12 eV without spin–orbit coupling.", "Within 0.3 eV of their top, the valence bands have maxima at the zone-boundary point k = (0, 0, 0.5) (one valley), at a point near k = (0.13, 0, 0.5) (2 valleys, 0.05 eV lower), at the zone-boundary point k = (0.5, 0, 0.5) (one valley, 0.09 eV lower) and at the zone-boundary point k = (0, 0.5, 0.5) (one valley, shared by 2 bands, 0.18 eV lower). Here k is in the reciprocal axes of the conventional cell. Valleys with a barrier of under 15 meV between them count as one. Where two bands cross, the interpolation can make the crossing look like a valley.", "The sums count the calculated bands' states within 1.2 eV of the band edges, with BoltzTraP2's limit on the Fermi function's argument (fd._FD_XMAX) set to 60. For the second set, our script finds the mean squared velocity at each energy in bins of 0.005 meV, on up to eight randomly shifted k-meshes.", "BoltzTraP2 interpolated the bands from 783 k-points that symmetry leaves distinct, and misses further points near the edges by about 1 meV. The crystal's lattice planes lie up to 10.7 Å apart, so each k-point near a band edge was put on a line of 16 across the zone, at right angles to those planes. As a check, the sums were repeated with lines of half as many, and with a Fourier series that is smoother from one line to the next, each time with other random shifts. That changes the given tables of Seebeck coefficients and conductivities by 5% or less, with a coefficient's size taken as at least 86 μV/K and at most 500. Any that it changes by over 5%, or doesn't give, is null, as is an axis's coefficient wherever its conductivity is. So is any mass or power factor that rests on one, or itself changes by over 10%, or whose best doping isn't settled.", "The highest power factor is sought among the dopings of 10¹⁷ to 10²¹ per cm³ that give the coefficient the carriers' own sign, and leave the Fermi level within 0.5 eV of the gap. At 600 and 900 K it is still rising at one of those limits.", "The remaining notes are on the crystal's structure and ground state.", "The crystal lies 22 meV per atom above another structure of this formula, a measured one (COD 1530911) in space group P2_1/c."]}, "run_times": {"this_property": ["r²SCAN+SOC single point with band energies, 3 runs (18 atoms, 40 k-points): from 29 s (bands at 42 k-points) to 72 s (bands at 142 k-points) on 16 vCPUs (Intel Xeon), summing to 2.3 min.", "r²SCAN+SOC single point with band energies, 3 runs (18 atoms, 40 k-points): from 2.0 min (bands at 196 k-points) to 3.2 min (bands at 195 k-points) on 16 vCPUs (Intel Xeon), summing to 7.4 min.", "BoltzTraP2, band interpolation and Boltzmann transport, 3 runs (18 atoms, 17 bands): from 24 s (425 irreducible k-points) to 35 s (783 irreducible k-points) on 4 vCPUs (AMD EPYC), summing to 93 s.", "BoltzTraP2, band interpolation and search for valleys (18 atoms, 17 bands, 203 irreducible k-points): 2 s on 4 vCPUs (Intel Xeon).", "Together these used 2.7 vCPU-hours."]}}